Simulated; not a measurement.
{"formula": "KLiSnCl6", "space_group": "P-31c", "property": "spin–orbit splittings at the band edges", "method": {"name": "r²SCAN with spin–orbit coupling", "program": "dft", "known_error": "In our tests on 11 semiconductors with no atom heavier than tellurium, r²SCAN's split-off energies were typically 5% under the measured ones (in Carrier and Wei, arXiv:cond-mat/0403409), while its gaps are usually too narrow, and its spin splittings have had only one test against measurement (Sakano et al., arXiv:1205.3005)."}, "notes": ["The bands, and so the gap, were made self-consistent with spin–orbit coupling, with no atom moved.", "The crystal has an inversion, which with time reversal keeps every level twofold, so no band's spins are split.", "The remaining notes are on the crystal's structure and ground state.", "The gap of a halide in r²SCAN+rVV10 is typically 25 to 35% too narrow, by our tests."], "values": {"r²SCAN_gap_without_the_coupling_eV": 3.65, "r²SCAN_gap_with_the_coupling_eV": 3.65, "valence_top_at": "Γ", "conduction_bottom_at": "Γ", "valence_spin_splitting_meV": 0, "valence_spin_splitting_coefficient_α_eV_Å": 0, "conduction_spin_splitting_meV": 0, "conduction_spin_splitting_coefficient_α_eV_Å": 0}, "structure": {"cell": {"a": 6.479, "c": 13.436}, "sites": [["K", "2b", 0, 0, 0], ["Li", "2c", "1/3", "2/3", 0.25], ["Sn", "2d", "2/3", "1/3", 0.25], ["Cl", "12i", 0.0112, 0.3732, 0.6448]], "relaxed_in": "r²SCAN+rVV10", "starting_structure": "a calculated one from the Alexandria database"}, "ground_state": {"method": "r²SCAN+rVV10", "program": "dft", "energy_above_hull_meV_per_atom": 29, "magnetic_order": "none"}, "notes_on_the_results": {"notes": ["Without the coupling, neither edge is a threefold level that lies clear of the other bands, so no split-off energy is given."]}, "run_times": {"this_property": ["r²SCAN single point, 2 runs (18 atoms): 15 s (32 k-points) and 25 s (108 k-points) on 4 vCPUs (Intel Xeon).", "r²SCAN single point with band energies, 2 runs (18 atoms, 32 k-points): 7 s (bands at 34 k-points) and 9 s (bands at 38 k-points) on 16 vCPUs (Intel Xeon).", "r²SCAN+SOC single point with band energies (18 atoms, 32 k-points, with a search for the band edges over many further k-points): 17 s on 16 vCPUs (Intel Xeon).", "Together these used 11 vCPU-minutes."]}}